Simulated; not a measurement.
{"formula": "Fe4RuIr5", "space_group": "P4/mmm", "property": "Bader charges", "method": {"name": "r²SCAN, with Bader's analysis of the density", "program": "our DFT code", "known_error": "In our tests on over 100 crystals, our DFT code's and VASP's mean charges of an element differed by 0.01 e in the median, and by about 0.3 e at most, in perchlorates, where our DFT code's match a calculation with all the electrons."}, "notes": ["Sites are numbered by element in the order of the structure's list, and are given only where an element's atoms differ by 0.05 e or more.", "A Bader charge is not an oxidation state: in a salt it's usually smaller, and in an alloy it also counts how the atoms share the space.", "Our own script averages the atoms' charges, and gives any maximum of the density on a bond between two like atoms of a non-metal or metalloid to those atoms.", "Electrons between the atoms, as in an electride, count as an atom's unless the density has a maximum there.", "The values leave out spin–orbit coupling.", "The remaining notes are on the crystal's structure and ground state.", "r²SCAN puts the magnetic metals Cr, Fe and Co too low in energy beside many of their compounds, so one that has been made can seem unstable, most of all where that element is among its competing phases.", "r²SCAN can give a metal moments that are too large, or that the real one lacks, and can choose the wrong order."], "structure": {"cell": {"a": 2.746, "c": 17.741}, "sites": [["Fe", "2g", 0, 0, 0.206], ["Fe", "2g", 0, 0, 0.4018], ["Ru", "1a", 0, 0, 0], ["Ir", "1d", 0.5, 0.5, 0.5], ["Ir", "2h", 0.5, 0.5, 0.1047], ["Ir", "2h", 0.5, 0.5, 0.3025]], "relaxed_in": "r²SCAN", "starting_structure": "a calculated one from the Alexandria database"}, "values": {"mean_charges_e": {"Fe": 0.74, "Ru": 0.3, "Ir": -0.65}, "charges_of_unlike_sites_e": {"Ir1": -0.76, "Ir2": -0.51, "Ir3": -0.75}, "mean_basin_volumes_Å3": {"Fe": 9.4, "Ru": 12.9, "Ir": 16.6}}, "ground_state": {"method": "r²SCAN", "program": "our DFT code", "energy_above_hull_meV_per_atom": 27, "magnetic_order": "antiferromagnetic"}, "run_times": {"this_property": ["Our DFT code, r²SCAN single point with Bader charges (20 atoms, 324 k-points, spin-polarised): 76 s on 16 vCPUs (Intel Xeon)."]}}